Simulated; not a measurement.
{"material": "HfSeS on WSeS", "family": "stacked monolayers of transition-metal dichalcogenides", "design": {"first": "WSeS", "second": "HfSeS"}, "what": "The band offsets of one monolayer on another. The barrier for an electron is the second sheet's conduction edge less the first's, and for a hole the first's valence edge less the second's. Where a sheet's two faces are of different elements, the one named last faces the other sheet. A polar sheet's free structure may be given either way up. No sheet's stability was tested. Structures are Cartesian, in Å.", "method": "Each free sheet is relaxed in r²SCAN+rVV10 within its structure type, after a rough relaxation in PBEsol. Its band edges against the vacuum are HSE06's, with r²SCAN's shift by spin–orbit coupling. A slightly strained common cell, relaxed in r²SCAN+rVV10, adds the dipole that joining makes. It stands for a twisted or incommensurate stack, on which the spacing and binding depend. The sheets' mixing of states and screening of each other are left out, as are excitons, and an alloy is one ordered cell. All is in VASP, without spin polarisation.", "check_against_measurements": {"summary": "Five measured barriers for electrons, all between dichalcogenides of Mo, W or Pt, were missed by 0.07 eV on average, and the difference between two that share a sheet by 0.13 eV, against 0.29 for predicting no change. Three are differences of excitons' energies that neglect their binding, so are probably too small (Baranowski 2017, Catanzaro 2023, Zhao 2024), one is converted from a valence offset (Li 2021, with Goryca 2019's gaps), and the only one from tunnelling spectra was missed by 0.26 eV (Zhang 2025). No polar sheet, no sheet of Zr, Hf or Pd, and no gap or binding energy was checked.", "properties": {"barrier for electrons": {"bar": "missed, with only five measured junctions and four independent changes, where it asks for six of each (their error in a change was 0.13 eV, against 0.29 for predicting none)", "least_change_taken_as_resolved": "0.3 eV"}}, "failed": {"barrier for holes": "an error in a change of 1.12 eV, against a bar of 0.35 and 1.07 for predicting no change, mostly through three doubtful measurements among nine"}}, "caution": "Some of these results are doubtful; see the notes after them.", "first": {"name": "WSeS", "formula": "WSeS", "structure_type": "trigonal prisms, like MoS₂", "edges_against_the_facing_vacuum_eV": {"r2SCAN": {"valence": -5.966, "conduction": -4.127}, "HSE06": {"valence": -6.168, "conduction": -3.981}, "HSE06_with_spin_orbit_shift": {"valence": -5.938, "conduction": -4.034}}, "edges_in_this_cell's_zone": ["K", "K"], "gap_eV": 1.904, "least_direct_gap_eV": 1.904, "vacuum_rise_from_far_to_facing_side_eV": 0.709, "before_relaxing": {"symbols": ["S", "W", "Se"], "cell": [[3.1702, 0.0, 0.0], [-1.5851, 2.745474, 0.0], [0.0, 0.0, 17.387262]], "positions": [[0.0, 1.830316, 7.0], [0.0, 0.0, 8.583144], [0.0, 1.830316, 10.387262]]}, "relaxed": {"symbols": ["S", "W", "Se"], "cell": [[3.237731, 0.0, 0.0], [-1.618866, 2.803957, 0.0], [0.0, 0.0, 17.230382]], "positions": [[-0.0, 1.869305, 7.0], [-0.0, 0.0, 8.529773], [-0.0, 1.869305, 10.230382]]}}, "second": {"name": "HfSeS", "formula": "HfSeS", "structure_type": "octahedra, like CdI₂", "edges_against_the_facing_vacuum_eV": {"r2SCAN": {"valence": -6.076, "conduction": -4.917}, "HSE06": {"valence": -6.325, "conduction": -4.769}, "HSE06_with_spin_orbit_shift": {"valence": -6.178, "conduction": -4.767}}, "edges_in_this_cell's_zone": ["Γ", "M"], "gap_eV": 1.411, "least_direct_gap_eV": 2.289, "vacuum_rise_from_far_to_facing_side_eV": -0.069, "before_relaxing": {"symbols": ["S", "Hf", "Se"], "cell": [[3.6465, 0.0, 0.0], [-1.82325, 3.157962, 0.0], [0.0, 0.0, 17.129279]], "positions": [[-0.0, 2.105308, 7.0], [0.0, 0.0, 8.438812], [1.82325, 1.052654, 10.129279]]}, "relaxed": {"symbols": ["S", "Hf", "Se"], "cell": [[3.689182, 0.0, 0.0], [-1.844591, 3.194925, 0.0], [0.0, 0.0, 16.992775]], "positions": [[-0.0, 2.12995, 7.0], [-0.0, 0.0, 8.385896], [1.844591, 1.064975, 9.992775]]}}, "alignment": "type II, with electrons in HfSeS and holes in WSeS, 1.18 eV apart", "barriers_from_first_into_second_eV": {"electron": -0.725, "hole": 0.232}, "stack": {"principal_strains": [[-0.0066, -0.0066], [0.0067, 0.0067]], "spacing_A": 3.375, "rigid_binding_meV_per_A2": 15.51, "rise_of_second_sheet_by_the_dipole_eV": 0.007, "before_relaxing": {"symbols": ["S", "W", "Se", "S", "W", "Se", "S", "W", "Se", "S", "W", "Se", "S", "Hf", "Se", "S", "Hf", "Se", "S", "Hf", "Se"], "cell": [[6.432799, 0.0, 0.0], [-3.2164, 5.570967, 0.0], [0.0, 0.0, 23.625157]], "positions": [[0.0, 1.856989, 10.230382], [0.0, 0.0, 8.700609], [0.0, 1.856989, 7.0], [-1.6082, 4.642473, 10.230382], [-1.6082, 2.785483, 8.700609], [-1.6082, 4.642473, 7.0], [3.2164, 1.856989, 10.230382], [3.216399, 0.0, 8.700609], [3.2164, 1.856989, 7.0], [1.6082, 4.642473, 10.230382], [1.6082, 2.785483, 8.700609], [1.6082, 4.642473, 7.0], [1.382133, 2.026989, 13.632382], [0.31, 3.883978, 15.018278], [-0.762133, 2.026989, 16.625157], [4.598532, 0.17, 13.632382], [3.526399, 2.026989, 15.018278], [2.454266, 0.17, 16.625157], [-1.834266, 3.883978, 13.632382], [0.31, 0.17, 15.018278], [2.454266, 3.883978, 16.625157]]}, "relaxed": {"symbols": ["S", "W", "Se", "S", "W", "Se", "S", "W", "Se", "S", "W", "Se", "S", "Hf", "Se", "S", "Hf", "Se", "S", "Hf", "Se"], "cell": [[6.432799, 0.0, 0.0], [-3.2164, 5.570967, 0.0], [0.0, 0.0, 23.598096]], "positions": [[-0.002476, 1.857208, 10.248424], [-0.000662, 0.000166, 8.709836], [-0.000398, 1.856868, 7.000573], [-1.607309, 4.645167, 10.243015], [4.823974, 2.785833, 8.709502], [-1.608422, 4.642565, 7.0], [3.21675, 1.85728, 10.249796], [3.217112, 0.000393, 8.709148], [3.216208, 1.856903, 7.000644], [1.608638, 4.638844, 10.246333], [1.607823, 2.784342, 8.709605], [1.608018, 4.642301, 7.000312], [1.383021, 2.027425, 13.619867], [0.309826, 3.883619, 14.997442], [-0.761111, 2.027158, 16.598096], [4.598777, 0.172087, 13.621393], [3.526788, 2.027297, 14.997152], [2.45479, 0.170279, 16.597582], [-1.834401, 3.881456, 13.624231], [0.309754, 0.170174, 14.996987], [2.454496, 3.884349, 16.597734]]}}, "notes_on_the_results": {"warnings": ["One barrier is too near zero for this method to settle the type of alignment."]}, "run_times": ["r²SCAN+rVV10 relaxation of a free sheet in VASP, on 10×10 k-points (3 atoms): 328 s on 16 vCPUs (Intel Xeon).", "r²SCAN and HSE06 bands of a free sheet in VASP, on 18×18 k-points (3 atoms): 591 s on 16 vCPUs (AMD EPYC).", "r²SCAN bands of a free sheet with spin–orbit coupling in VASP, on 36×36 k-points (3 atoms): 524 s on 16 vCPUs (AMD EPYC).", "r²SCAN+rVV10 relaxation of a free sheet in VASP, on 9×9 k-points (3 atoms): 1,118 s on 16 vCPUs (AMD EPYC).", "r²SCAN and HSE06 bands of a free sheet in VASP, on 12×12 k-points (3 atoms): 145 s on 16 vCPUs (Intel Xeon).", "r²SCAN bands of a free sheet with spin–orbit coupling in VASP, on 24×24 k-points (3 atoms): 318 s on 16 vCPUs (Intel Xeon).", "r²SCAN+rVV10 search for the stack's spacing in VASP, on 4×4 k-points (21 atoms): 324 s on 16 vCPUs (AMD EPYC).", "r²SCAN+rVV10 relaxation of the stack in VASP, on 4×4 k-points (21 atoms): 597 s on 16 vCPUs (AMD EPYC).", "r²SCAN+rVV10 energy and dipole of the stack in VASP, on 4×4 k-points (21 atoms): 306 s on 16 vCPUs (AMD EPYC).", "r²SCAN+rVV10 energy and dipole of the stack's lower sheet in VASP, on 4×4 k-points (12 atoms): 116 s on 16 vCPUs (AMD EPYC).", "r²SCAN+rVV10 energy and dipole of the stack's upper sheet in VASP, on 4×4 k-points (9 atoms): 250 s on 16 vCPUs (AMD EPYC)."]}